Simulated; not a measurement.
{"formula": "BaGeOF4", "space_group": "Pbcm", "property": "point defect", "of": {"defect": "Al on Ge's site"}, "method": {"name": "DD-RSH-CAM supercell at one k-point, with the atoms held where r²SCAN left them after a search in PBEsol, and corrected for its size", "program": "VASP 6.6.1, with our DFT code for the band gap and the permittivities, and pydefect 0.10.1 for the correction", "known_error": "Four deep acceptors' levels were 0.4 to 1.2 eV deeper than measured."}, "notes": ["Charges from +1 to −1 were calculated, in a supercell of 112 atoms whose images lie 10.7 Å apart. There, at one mean-value k-point, away from Γ, VASP relaxed eight defect structures with PBEsol, and then, with r²SCAN, the best at each charge that the defect held. A relaxation stops, often at its first step in the second functional, once it is predicted to gain under 4 meV more in the first or 8 meV in the second, and that gain is counted. One that runs out of steps may have up to 50 meV left. The size correction (after Kumagai and Oba) uses a static permittivity of 8.7 to 11.4 by axis.", "Only the nearest neighbours are listed, so longer bonds may be left out.", "In our tests on nine oxides of Zn, Cd or main-group metals, DD-RSH-CAM's gap was always wider than the measured one, by 0.7 eV on average. So this gap may be too wide, and levels may lie nearer one edge or both than is given.", "The remaining notes are on the crystal's structure and ground state.", "The gap of a halide in r²SCAN is typically 25 to 35% too narrow, by our tests."], "caution": "Some of these results are doubtful; see the notes after them.", "structure": {"cell": {"a": 5.304, "b": 13.34, "c": 5.34}, "sites": [["Ba", "4d", 0.2362, 0.1008, 0.25], ["Ge", "4d", 0.1994, 0.8234, 0.25], ["O", "4c", 0.941, 0.25, 0], ["F", "4d", 0.0809, 0.4093, 0.25], ["F", "4d", 0.4902, 0.2689, 0.25], ["F", "8e", 0.321, 0.5837, 0.517]], "relaxed_in": "r²SCAN", "starting_structure": "a guess, made by putting other elements into another crystal's structure, and relaxing or resizing it with learned potentials"}, "values": {"host_band_gap_eV": 9.3, "stable_charges": [0, -1], "further_charges_may_be_stable": true, "transition_levels": [{"charges": "0/-1", "above_valence_band_eV": 3.33, "below_conduction_band_eV": 5.97}]}, "ground_state": {"method": "r²SCAN", "program": "our DFT code", "energy_above_hull_meV_per_atom": 0, "magnetic_order": "none"}, "notes_on_the_results": {"notes": ["VASP then ran DD-RSH-CAM on three of the defect's structures and on the perfect cell, with the atoms held. Those are the states that were stable in r²SCAN or might become so, and the hybrid hasn't tested any other charge. The valence-band top is the perfect cell's highest level, moved by r²SCAN's step from its k-point to the true top, and the gap of 9.3 eV is DD-RSH-CAM's by our DFT code. DD-RSH-CAM's share of exact exchange falls from 100% at short range to 39% at long range, which is the inverse of the crystal's electronic permittivity, and is half way between at 0.3 Å.", "As the Fermi level rises through the gap, the defect's charge goes from 0 to −1. (0/−1) lies 3.33 eV above the valence-band top and 5.97 eV below the conduction-band bottom. No positive state was found to be stable in the gap (but no starting structure put a second hole into the first one's distortion).", "Counting from the valence-band top, the study from r²SCAN's energies, in HSE06's gap of 6.3 eV, has (0/−1) at 2.12 eV. That puts (0/−1) 4.16 eV below HSE06's conduction-band bottom. That study's energy at a charge of 0 isn't plain r²SCAN's, whose self-interaction tends to spread a carrier. The trapped hole's energy is taken from its orbital, as calculated in the same structure without that carrier.", "At a charge of −1, it has 4 F at 1.77 to 1.87 Å and 2 O at 1.85 Å, where Ge had 4 F at 1.80 to 1.88 Å and 2 O at 1.81 Å. At a charge of 0, with one unpaired electron and 85% of the atoms' spin on one O, it has 4 F at 1.77 to 1.85 Å and 2 O at 1.84 to 1.94 Å, where Ge had 4 F at 1.80 to 1.88 Å and 2 O at 1.81 Å.", "At a charge of 0, DD-RSH-CAM leaves a force of 1.2 eV/Å, net of any in the perfect cell, on an atom, so that state might gain up to some tenths of an eV by relaxing. With self-interaction taken out, the study in r²SCAN traps a hole 2.12 eV from the valence-band top, at a charge of 0. Methods can differ by half an eV or more on such a carrier, even on one structure."]}, "run_times": {"this_property": ["Our DFT code, r²SCAN DFPT permittivity and Born charges with their ground state (28 atoms, 36 k-points, further k-points of its own for the field's response): 30 s on 16 vCPUs (AMD EPYC).", "Our DFT code, RPA@r²SCAN dielectric matrix at one q-point with its ground state (28 atoms, 2 k-points, 1,576 empty bands, 150 eV screening cutoff): 86 s on 16 vCPUs (Intel Xeon).", "Our DFT code, DD-RSH-CAM single point (28 atoms, 18 k-points): 1.8 min on 16 vCPUs (AMD EPYC).", "Our DFT code, DD-RSH-CAM's screened stand-in single point with band energies (28 atoms, 18 k-points, bands at 2 k-points): 1.9 min on 16 vCPUs (AMD EPYC).", "Our DFT code, r²SCAN single point (28 atoms, 36 k-points): 16 s on 4 vCPUs (AMD EPYC).", "Our DFT code, HSE06 single point with band energies (28 atoms, 18 k-points, bands at 2 k-points): 96 s on 16 vCPUs (Intel Xeon).", "Our DFT code, r²SCAN single point with band energies (28 atoms, 64 k-points, bands at 4 k-points): 31 s on 4 vCPUs (AMD EPYC).", "Our DFT code, r²SCAN DFPT Γ-point phonons, permittivity and Born charges with their ground state (28 atoms, 36 k-points, further k-points of its own for the field's response): 82 s on 16 vCPUs (Intel Xeon).", "pydefect, finite-size charge corrections, 18 runs: 2 to 3 s each on 4 vCPUs, summing to 45 s.", "Its runs, timed or not, include those on the perfect crystal, and the semilocal search for the defect's structures."]}}